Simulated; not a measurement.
{"film": "amorphous In–Ga–Zn oxide (In:Ga:Zn = 3:2:1)", "defect": "one added H", "series": "Added H atoms in amorphous In–Ga–Zn oxide (In:Ga:Zn = 3:2:1), from site to site", "method": "Plane-wave PAW DFT in our DFT code, at the one k-point (¼, ¼, ¼) and at the film's own fixed lattice. r²SCAN found the structures, with the middle of a smooth cutoff at 330 eV in the searches and then at 540 eV. HSE06, DD-PBE0 and HISS are single points at those structures, at 510 eV. DD-PBE0 has 1/ε∞ = 0.267 of exact exchange, by the film's calculated ε∞, and HISS is a double range-separated hybrid. An even number of electrons was relaxed without spin, and then tested for a lower magnetic state in r²SCAN, but in the hybrids only at saddles with a narrow gap. \"HSE06, relaxed\" is no single point, but has each structure converged again in HSE06. At each charge DFT relaxed starting structures about the site, and for a full shell that stayed there a learned potential proposed more. The lowest form at the site was taken, which needn't be the lowest in the cell. Where hops were searched, it then settled, step by step, into any lower minimum that it reaches with its electrons kept, either over less than 0.2 eV or, if that minimum is no hop away, by a way no higher than its lowest hop. Values are for the settled form unless they say otherwise. H was searched throughout one sphere, of radius 3.5 Å about an O, so its forms lie at different places. At +1 it's a hydroxyl. At −1 it was searched as H⁻ on metal, and separately as a hydroxyl beside two electrons that metals trap within 4.2 Å of the H, and a level takes the lower of those in each method unless it says otherwise. That second search mostly began by drawing two metals together as the O between them made way. It had no learned potential, hops or settling, so how fast its form arises is unknown, and charge 0 wasn't started from it. A formation energy has the Fermi level at the conduction edge, counts O from ½O₂ and H from ½H₂ at rest, and has Kumagai and Oba's correction for a charge's images. A level (q/q′) is the Fermi level at which those charges tie. Levels are counted from the same method's conduction edge in the perfect cell, with its atoms at rest, so a negative one is in the gap and a positive one in the band. That edge is at Γ, from a 2×2×2 mesh. Electrons that spread over more than a quarter of the atoms are the band's, and give no value. Atoms' shares and charges, lengths and harmonic wavenumbers are r²SCAN's. A free energy adds the ideal gas and three modes for each atom that comes or goes, and no other change in the film's vibrations or edges. To see whether the glass itself had relaxed, each full shell's form was undone, with any missing O put back in the best of up to 25 holes. A form one hop away wasn't, and may include such a gain. It's the end of one of the lowest few hops, and others may end lower. In, Ga and Zn count as bonded to O within 2.65, 2.35 and 2.5 Å, and to H within 2.45, 2.2 and 2.25. A bond to O is broken or made if it passes that by 0.15 Å on both sides. Coordinates are in Å from the O, the vacant site, the H or the middle of two H.", "film's_making": "The film is modelled by 8 cubic, periodic and stoichiometric cells of 174 atoms, with no surface and no hydrogen of their own. A learned potential cooled each from a melt, at 10 K/ps from 1,900 to 700 K, at no pressure. r²SCAN relaxed the cells to zero pressure, though a cube keeps a shear stress of about 1 GPa, and aged them: it put a vacancy (neutral, and +2) or a proton at each O, or a hydride beside each metal atom, relaxed, undid that and relaxed again, and kept any form that was over 0.04 eV lower with no O–O or metal–metal bond. A wider search can still find lower ones. A sputtered or ALD film isn't made so, and its structure may differ.", "known_errors": "At 34 sites r²SCAN's search was repeated with twice the effort and another seed. Of their 60 forms, 49 kept their energy within 0.05 eV. Seven came out lower, by up to 0.4 eV (about 30% of r²SCAN's gap), and four higher, by up to 0.75. Forms in five compositions were relaxed again in cells eight times as large, in r²SCAN at the lower cutoff and with no new search. Some bare vacancies then gave their electrons to the band, and fell by 0.4 to 1.5 eV (30% of r²SCAN's gap or more), so the small cell can hold forms that a film wouldn't. They were all three neutral ones whose filled level lay within 0.3 eV of the conduction edge, three of 13 from there to 0.7, and seven of nine at +1 within 0.6, but none of 13 deeper forms. With electrons kept at the defect, 39 levels moved by 0.05 eV (root mean square; 4% of that gap), and 81 formation energies by 0.06, but 20 others, in which more than five atoms move over 0.5 Å, by 0.18 (15%). At the same structures, 16 r²SCAN levels differed in VASP by 0.04 eV, and 40 formation energies by 0.07 (root mean squares; 3 and 5% of the gap). From each method's conduction edge, 29 levels lay on average 0.57 eV higher in r²SCAN than in the RPA with G₀W₀'s edge, and 0.40 higher in HSE06 (19 and 14% of G₀W₀'s gap). DD-PBE0's and HISS's differed from the RPA's by 2 and 5% of it (root mean squares), though their gaps are 17% wider. Those tests were made before the hydroxyl was searched at −1. With about twice the starts its energy stayed within 0.05 eV at 17 of 24 sites, fell at six, by up to 0.3 eV (about 25% of r²SCAN's gap), and rose at one, by 0.4. A site then also starts from the whole cell's other minima, which lowered about one in eight, by a median of 0.3 eV and up to 1.2. Others may be missed by as much. In cells eight times as large, 20 forms with two electrons trapped beside one H were relaxed again too. Five of the nine whose filled level lay over r²SCAN's conduction edge or within 0.3 eV of it gave them to the band, but none of 11 deeper ones. With their electrons kept, their levels moved by 0.05 eV (root mean square; 3% of r²SCAN's gap). With the hydroxyl, 13 r²SCAN levels differed in VASP by 0.02 eV (2% of the gap), and 11 lay on average 0.57 eV over the RPA's, HSE06's 0.36 over, DD-PBE0's 0.04 under and HISS's 0.06 over (19, 12, 1 and 2% of G₀W₀'s gap). The correction for images puts its whole charge at the H, which by a model of two point charges lowers its level by about 0.02 eV.", "lab_check": "We found no measured thermodynamic level or formation energy of this defect in an amorphous film, so those and their trends with composition are unchecked. r²SCAN and HSE06 make H a shallow donor in crystalline ZnO, In₂O₃ and β-Ga₂O₃, as H or muonium is observed to be, while DD-PBE0 and HISS put its (+1/−1) level 0.3 eV under β-Ga₂O₃'s conduction edge. In dense amorphous InGaZnO₄ each method makes the lowest H⁺ stabler than the lowest H⁻ up to the conduction edge, in all eight cells, and in HSE06 no neutral atom was stable at any of 58 sites, as measured carriers and muons imply. A hydroxyl beside two trapped electrons, which was searched after that check, is stabler than the cell's lowest H⁺ at the edge in one of them in DD-PBE0 and HISS, and in none in r²SCAN or HSE06. With no bar set, H⁻'s filled level there (at the 50 or so sites where it stood out from the valence band) was on average 27% shallower in HSE06 than a measured state that grows with H but may be OH's, and 3 to 6% deeper in HISS and DD-PBE0. Five of hydrogen's harmonic wavenumbers in crystalline ZnO and In₂O₃ were 5.3% from measured ones in r²SCAN (root mean square, with the stretches' anharmonicity taken out), which just misses our bar of 5%. HSE06's gap of amorphous InGaZnO₄ is 21% under measured ones, and DD-PBE0's and HISS's are 8 to 9% over.", "cell": {"atoms": "In36 Ga24 Zn12 O102", "side_Å": 13.07, "film's_density_g/cm³": 6.15}, "site": "cell 1, site 154, an O that was chosen at random, apart from its cell's others", "cell's_gap_eV": {"r²SCAN": 1.32, "HSE06": 2.41, "DD-PBE0": 3.26, "HISS": 3.31, "HSE06, relaxed": 2.5}, "calculated_static_permittivity_in_the_correction": 14.0, "charges": [{"charge": "+1", "starting_structures": "53, of which 18 went to another place or bonding", "hydrogen_is": "a hydroxyl", "hydrogen": [{"nearest_O_Å": 0.975, "next_O_Å": 1.86, "between_those_O_Å": 2.8, "nearest_O's_metals": "Zn at 2.05 Å (5 O), In at 2.16 Å (6 O), In at 2.63 Å (6 O)", "Bader_charge_e": 0.58}], "from_the_chosen_site_Å": 3.36, "film's_change": {"furthest_move": "Ga by 0.57 Å", "move_over_0.5_Å": "1 Ga and 1 O", "bonds_broken": "1 Ga–O"}, "atoms_within_3.5_Å_xyz": "H 0.00 0.00 0.00; O -0.13 0.95 0.16; O 0.57 -1.75 0.20; Zn 1.82 1.47 0.57; Ga 0.84 -1.29 2.01; In -1.98 1.50 -0.80; O -1.81 -0.24 -2.00; In -0.12 -1.40 -2.48; O 1.94 0.17 2.12; Ga -0.97 -2.79 0.24; O 2.90 0.62 -0.74; Ga -2.36 -0.68 2.14; O -0.78 -1.57 2.78; O -3.20 0.35 0.77; In -0.45 2.43 2.32; O 0.72 0.43 -3.33; O -1.63 0.89 2.96", "H's_wavenumbers_cm⁻¹": [3516, 1015, 773], "formation_energy_eV": {"r²SCAN": -0.95, "HSE06": -0.85, "DD-PBE0": -0.5, "HISS": -0.6, "HSE06, relaxed": -0.79}, "of_which_the_images'_correction_in_r²SCAN_eV": 0.1, "to_add_for_a_free_energy_eV": {"for its H, against 0.05 bar of H₂": {"100 °C": 0.45}}}, {"charge": "0", "searched_without": "any start from the hydroxyl beside trapped electrons, which with one electron may be a form too, and the lowest", "starting_structures": "2, of which 2 gave electrons to the conduction band", "no_form": "r²SCAN found none here, and the hybrids weren't tried."}, {"charge": "−1", "searched_as": "H⁻ on metal", "starting_structures": "45, of which 8 went to another place or bonding and 8 gave electrons to the conduction band", "hydrogen_is": "H on metal", "hydrogen": [{"nearest_O_Å": 2.516, "its_metals": "Zn at 1.74 Å (4 O), In at 1.98 Å (4 O)", "Bader_charge_e": -0.44}], "from_the_chosen_site_Å": 4.44, "film's_change": {"furthest_move": "O by 1.21 Å", "move_over_0.5_Å": "6 O, 4 In and 1 Ga", "bonds_broken": "5 In–O and 1 Ga–O", "bonds_made": "2 In–O and 1 Zn–O"}, "atoms_within_3.5_Å_xyz": "H 0.00 0.00 0.00; Zn 0.73 0.71 -1.41; In -1.11 -0.64 1.51; O -1.30 1.69 -1.34; O 0.82 -1.27 2.08; O -2.76 -0.79 0.17; Ga -2.75 0.60 -1.00; O 2.56 -0.29 -1.58; O -0.94 -3.05 0.05; In 0.89 -3.03 0.92; O 1.63 2.46 -1.51; O -2.00 1.02 2.47; O 0.44 0.05 -3.32; Zn -0.59 3.33 -0.21; Ga 2.33 -0.28 2.52", "H's_wavenumbers_cm⁻¹": [1357, 781, 492], "highest_filled_Kohn–Sham_level_with_over_8%_on_H,_where_near_or_over_the_valence_edge_eV": {"r²SCAN": -1.14, "HSE06": -2.08, "DD-PBE0": -2.92, "HISS": -2.89, "HSE06, relaxed": -2.14}, "formation_energy_eV": {"r²SCAN": 1.29, "HSE06": 1.06, "DD-PBE0": 0.67, "HISS": 0.61, "HSE06, relaxed": 1.02}, "of_which_the_images'_correction_in_r²SCAN_eV": 0.09, "a_lower_form_one_hop_away": {"hop": "from H on metal to a hydroxyl", "barrier_in_r²SCAN_eV": 0.83, "formation_energy_eV": {"r²SCAN": 1.2, "HSE06": 1.07, "DD-PBE0": 0.73, "HISS": 1.0, "HSE06, relaxed": 1.0}}}, {"charge": "−1", "searched_as": "a hydroxyl beside two trapped electrons", "starting_structures": "95, of which 13 went to another place or bonding, 46 gave electrons to the conduction band and 6 trapped their charge elsewhere in the film", "hydrogen_is": "a hydroxyl", "hydrogen": [{"nearest_O_Å": 0.97, "next_O_Å": 1.96, "between_those_O_Å": 2.88, "nearest_O's_metals": "Zn at 2.06 Å (5 O), Ga at 2.11 Å (5 O), In at 2.49 Å (6 O)", "Bader_charge_e": 0.57}], "trapped_electrons": {"of_the_highest_filled_level": "In with 3 O has 25% (and gains 0.77 e), In with 5 O has 12% (and gains 0.39 e)", "closest_of_those_metals": "In–In at 2.87 Å, against 3.64 in the perfect film"}, "from_the_chosen_site_Å": 3.15, "film's_change": {"furthest_move": "O by 3.26 Å", "move_over_0.5_Å": "2 O and 1 In", "bonds_broken": "4 In–O", "bonds_made": "1 In–O, 1 Ga–O and 1 Zn–O"}, "atoms_within_3.5_Å_xyz": "H 0.00 0.00 0.00; O -0.29 -0.93 -0.01; O 0.00 1.89 0.51; O -0.73 0.64 -2.17; Zn 0.11 -1.57 1.90; Ga -1.47 -1.01 -1.76; In -1.85 1.78 -0.72; In 2.55 1.08 0.45; O -2.87 -0.18 -0.76; Ga -0.08 1.78 2.39; O -0.19 0.06 3.03; In 1.15 -2.74 -0.91; O 2.33 -0.31 2.11; O 1.46 -2.73 1.06; O 1.80 -1.30 -2.45; In 1.11 0.94 -3.00; O -0.73 -2.75 -1.78", "H's_wavenumbers_cm⁻¹": [3608, 986, 680], "trapped_electrons'_Kohn–Sham_level_eV": {"r²SCAN": -0.75, "HSE06": -1.36, "DD-PBE0": -2.15, "HISS": -1.93, "HSE06, relaxed": -1.41}, "formation_energy_eV": {"r²SCAN": 0.94, "HSE06": 0.7, "DD-PBE0": 0.35, "HISS": 0.53, "HSE06, relaxed": 0.67}, "of_which_the_images'_correction_in_r²SCAN_eV": 0.08, "to_add_for_a_free_energy_eV": {"for its H, against 0.05 bar of H₂": {"100 °C": 0.44}}, "relaxed_at_+1,_in_r²SCAN_at_the_lower_cutoff": {"over_the_form_given_at_+1_eV": 2.04, "film's_furthest_atom_from_its_first_place_Å": 3.19}}], "level_(+1/−1)_from_the_conduction_edge_eV": {"r²SCAN": 0.95, "HSE06": 0.78, "DD-PBE0": 0.42, "HISS": 0.57, "HSE06, relaxed": 0.73}, "that_level_with_each_form_at_−1_eV": {"searched as H⁻ on metal": {"r²SCAN": 1.12, "HSE06": 0.96, "DD-PBE0": 0.59, "HISS": 0.61, "HSE06, relaxed": 0.91}, "searched as a hydroxyl beside two trapped electrons": {"r²SCAN": 0.95, "HSE06": 0.78, "DD-PBE0": 0.42, "HISS": 0.57, "HSE06, relaxed": 0.73}}, "that_level_with_the_lower_forms_one_hop_away_eV": {"r²SCAN": 0.95, "HSE06": 0.78, "DD-PBE0": 0.42, "HISS": 0.57, "HSE06, relaxed": 0.73}, "stable_charge_at_the_conduction_edge,_before_any_hop": {"r²SCAN": "+1", "HSE06": "+1", "DD-PBE0": "+1", "HISS": "+1", "HSE06, relaxed": "+1"}, "those_methods_agree_on_it": true, "repeats": [{"method": "Exact exchange with RPA correlation in our DFT code, on r²SCAN's orbitals, with a screening cutoff of 200 eV and at the same k-point and structures. The program warns of so coarse a mesh, but in one InGaZnO₄ cell a 2×2×2 one moved a level and two barriers by under 0.01 eV (about 1% of a barrier). The gap and the edge are G₀W₀'s, on r²SCAN, with a 2×2×2 mesh and a screening cutoff of 100 eV, and the images' correction is r²SCAN's.", "cell's_gap_eV": 2.87, "level_(+1/−1)_with_the_first_form_at_−1,_from_the_conduction_edge_eV": 0.51}], "notes": ["In the first form at −1, it settled outside the places or the bonding that were searched, and the values are for where it went.", "In the first form at −1, it settled further once its search was pooled with another in this cell.", "In the first form at −1, the film doesn't go back once the defect is undone, but in r²SCAN stays 0.29 eV over where it began."], "note_on_the_runs": "A run of rough relaxations has up to four, with the time of all and the steps of the longest.", "run_times": ["rough r²SCAN relaxations of a search, in our DFT code, 31 runs (174 to 175 atoms): 46 to 697 s each on 8 vCPUs (AMD EPYC).", "relaxations with a learned potential, and not DFT, 2 runs (175 atoms): 5 to 9 s each on one shared H100.", "rough r²SCAN relaxations of a search, in our DFT code, 27 runs (174 to 175 atoms): 214 to 1,603 s each on 4 vCPUs (AMD EPYC, AMD EPYC 9755, Intel Xeon).", "r²SCAN relaxation and single point, in our DFT code, 4 runs (174 to 175 atoms): 158 to 709 s each on 8 vCPUs (AMD EPYC, AMD EPYC 9755).", "single points in HSE06, DD-PBE0, HISS, with the search for lower states, in our DFT code, 2 runs (174 to 175 atoms): 38 s each on one H200.", "HSE06 relaxation and single point, in our DFT code, 2 runs (174 to 175 atoms): 20 to 21 s each on one H200.", "r²SCAN force constants by finite differences, in our DFT code, 3 runs (175 atoms): 380 to 983 s each on 8 vCPUs (AMD EPYC, AMD EPYC 9755, Intel Xeon).", "single points in HSE06, DD-PBE0, HISS, with the search for lower states, in our DFT code (175 atoms): 41 s on one H100.", "HSE06 relaxation and single point, in our DFT code (175 atoms): 39 s on one H100.", "the molecule H₂ in each method, in our DFT code (2 atoms): 179 s on 8 vCPUs (AMD EPYC).", "single points in HSE06, DD-PBE0, HISS, with the search for lower states, in our DFT code (175 atoms): 1,359 s on 16 vCPUs (Intel Xeon).", "HSE06 relaxation and single point, in our DFT code (175 atoms): 713 s on 16 vCPUs (AMD EPYC).", "single point with r²SCAN, then GW, in our DFT code (174 atoms): 38 s on one H200.", "single point with r²SCAN, then the RPA, in our DFT code (175 atoms): 92 s on one H200.", "single point with r²SCAN, then the RPA, in our DFT code (175 atoms): 115 s on one H100.", "rough r²SCAN relaxations of a search, in our DFT code (174 atoms): 8 s on one H200.", "r²SCAN relaxation and single point, in our DFT code (174 atoms): 12 s on one H200.", "single points in r²SCAN, HSE06, DD-PBE0, HISS, with the search for lower states, in our DFT code (174 atoms): 121 s on one H200.", "single points in HSE06, with the search for lower states, in our DFT code (174 atoms): 51 s on one H200."]}